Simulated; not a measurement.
{"step": "Rh(CH2CHCHCH2)(Cp)* → Rh(CH2CHCHCH2)* + (Cp)*", "abbreviations": {"Cp": "cyclopentadienyl, C5H5"}, "face": "Rh(100)", "about": "Part of a network of reactions for the thermal atomic layer deposition of Rh on itself. The slab was cut from the crystal at rev-vdW-DF2's lattice (a = 3.811 Å), and is 7.6 Å thick, with its lowest 60% of atoms held. In rev-vdW-DF2 its surface energy is 14% above that of the lowest face that was tried, (111). In rev-vdW-DF2's tests of this slab with Cl, CO and an adatom, a finer k-mesh than the energies' moved an energy of adsorption by up to 0.01 eV (0.6%), a wider cell (where the site was the same) by 0.007 eV (0.4%), and more held layers by 0.02 eV (1.1%), where the percentages are of those energies' mean size.", "method": "Plane-wave PAW DFT in our DFT code. rev-vdW-DF2 made the structures and vibrations, from starts that learned potentials proposed, and r²SCAN+rVV10, optB88-vdW and RPBE are single points on those structures. optB88-vdW is close kin to rev-vdW-DF2, so their agreement shows little, and RPBE has no dispersion, so it binds large fragments too weakly. A star marks what is adsorbed. Each fragment is alone in its cell on a clean face, where a film that grows is crowded and rough. Energies are electronic, with no zero-point energy unless they say so. The slab is Rh125, with its lowest 75 atoms held, in a cell of 1.82 nm² by 25 Å, with a dipole correction. Its k-mesh is 2×2 shifted for structures and 3×3 shifted for energies, which are extrapolated from a Gaussian smearing of 0.2 eV. Each energy had a search for lower electronic states. rev-vdW-DF2's also tested for a magnet, and the other methods have spin only where it found one. Wavenumbers are with the slab held still, so by the reduced mass the stretch of a bond to one of its atoms is too low, by up to about half where that atom is much the lighter. Reactants and products are each at their lowest found, and apart, from runs that aren't among those timed here. For a metal complex that any cycle doses, a whole silane, H2, O2, O3 and N2O, that is only among the forms in which it lands from the gas. Free molecules and solids were relaxed in rev-vdW-DF2 too, in cells and meshes of their own, and each method has one cutoff for them and the slab. Atoms count as bonded within 1.22 times the sum of their covalent radii plus 0.1 Å, and hollows of different stacking aren't told apart.", "search": "The learned potential PET-MAD began 32 scans, and refined the lowest, which it also tried at 24 other places. Another learned potential climbed from 32 copies of the lowest tops. DFT tried 4 of the lowest paths, and a lower one may exist. Moves between sites and conformers are taken to be faster than the step. One calculator jumped between all these structures, which is the likely cause of any warning on its trajectory's energy.", "known_errors": ["Against 15 barriers of small molecules on Ru, Rh, Ir and NiAl, derived from measurements (three are those of functionals that match molecular beams, one of them RPBE), the mean absolute error was 0.41 eV (46% of the mean size) in rev-vdW-DF2, 0.50 (55%) in r²SCAN+rVV10, 0.35 (39%) in optB88-vdW and 0.16 (18%) in RPBE. On average rev-vdW-DF2 put the 7 from the gas 0.56 eV (77%) too low, the 5 splittings on the surface 0.29 eV (31%) too low and the 3 recombinations 0.28 eV (22%) too high. In rev-vdW-DF2, 29 differences between them of over 0.2 eV (0.87 on average) were 58% off, and 86% had the right sign. So rev-vdW-DF2 missed our pass mark (0.2 eV and 25%, with differences under 50% off and 85% right in sign). RPBE met it. Trends between faces are barely tested. No measured case had a halogen, a precursor or a large ligand, or was on Mo or a silicide.", "In all 26 whole reactions that were checked against tabulated enthalpies (of metal halides, carbonyls and RuO₄), all four methods put the way from the gaseous precursor to the film too far uphill, by a mean 1.6 to 1.9 eV a molecule (47% to 57% of the mean size). Their spread doesn't show this error, and how it's shared among the steps is unknown.", "A random 162 steps were searched again on PET-MAD alone, about three times as hard and from another seed. In rev-vdW-DF2 its top was over 0.1 eV lower (about 14% of a typical barrier) in 24, and that much higher in 11. Only 10 of the lower ones were converged saddles that lead to the products, and those were at most 0.5 eV lower.", "As a test of the program alone, VASP made r²SCAN+rVV10 single points on the same structures for 1099 steps of smaller fragments without spin. Its barriers differed from our DFT code's by a mean 0.004 eV (0.6% of their mean size), and by at most 0.03."], "outcome": "The top is a saddle that was converged on DFT's forces, with a negative curvature along its mode. DFT relaxations from its two sides gave the structures before and after it. Those could stop at 0.05 eV/Å, so either may be a shelf and no true minimum.", "top_above_the_reactants_eV": {"r²SCAN+rVV10": 0.72, "optB88-vdW": 0.59, "RPBE": 0.46}, "top_above_the_free_molecule_eV": {"r²SCAN+rVV10": -3.91, "optB88-vdW": -3.23, "RPBE": -0.79, "signs": "agree"}, "reaction_energy_eV": {"rev-vdW-DF2": -0.76, "r²SCAN+rVV10": -0.73, "optB88-vdW": -0.87, "RPBE": -1.05, "range": "0.32 eV, 38% of their mean size (0.14 eV without RPBE)", "signs": "agree"}, "rates": {"about": "By transition-state theory, at kT/h over the highest in free energy of the top and the two sides, with no tunnelling, diffusion or count of equivalent paths. Where two fragments meet, a constant is per site, and is to be multiplied by both coverages. The adsorbate's atoms vibrate harmonically on a rigid slab, with imaginary modes and those under 50 cm⁻¹ raised to that, which understates the entropy of what is loosely bound.", "°C": [200, 300, 400], "forward": {"rev-vdW-DF2_zero_point_change_to_the_top_eV": 0.05, "rev-vdW-DF2_prefactor_over_the_top_at_300_°C_per_s": "6.0e+12", "log10_rate_constant_per_s": {"rev-vdW-DF2": [4.9, 6.3, 7.3], "r²SCAN+rVV10": [4.5, 6.0, 7.0], "optB88-vdW": [5.9, 7.1, 8.0], "RPBE": [7.3, 8.3, 9.0], "range": [2.8, 2.3, 2.0], "range_without_RPBE": [1.4, 1.1, 1.0]}}, "backward": {"rev-vdW-DF2_zero_point_change_to_the_top_eV": -0.03, "rev-vdW-DF2_prefactor_over_the_top_at_300_°C_per_s": "2.1e+12", "log10_rate_constant_per_s": {"rev-vdW-DF2": [-2.7, -0.1, 1.8], "r²SCAN+rVV10": [-2.8, -0.1, 1.7], "optB88-vdW": [-2.9, -0.2, 1.6], "RPBE": [-3.4, -0.7, 1.3], "range": [0.7, 0.6, 0.5], "range_without_RPBE": [0.2, 0.1, 0.2]}}, "from_the_gas": {"about": "Of an ideal gas that is trapped at every collision, and then either leaves or takes this step, on 15 sites a nm².", "collisions_per_site_and_s_at_10_Pa": [5400.0, 4900.0, 4500.0], "log10_chance_per_collision": {"rev-vdW-DF2": [0.0, 0.0, 0.0], "r²SCAN+rVV10": [0.0, 0.0, 0.0], "optB88-vdW": [0.0, 0.0, 0.0], "RPBE": [0.0, 0.0, 0.0], "range": [0.0, 0.0, 0.0], "range_without_RPBE": [0.0, 0.0, 0.0]}}}, "in_rev-vdW-DF2": {"apart": {"Rh(CH2CHCHCH2)(Cp)*": "Rh to 4 Rh; C to 1 Rh (×5); C to 2 Rh (×2); H to 1 Rh", "Rh(CH2CHCHCH2)*": "Rh to 4 Rh; C to 1 Rh (×2)", "(Cp)*": "C to 1 Rh (×5)"}, "along_the_path": {"before": {"eV_against_the_top_on_the_structures_mesh": -0.14, "parting_Rh1–C14_Å": 2.31, "bonded": "Rh to 4 Rh; C to 1 Rh (×5); C to 2 Rh"}, "top": {"eV_against_the_top_on_the_structures_mesh": 0.0, "parting_Rh1–C14_Å": 3.06, "bonded": "Rh to 4 Rh; C to 1 Rh (×5); C to 2 Rh"}, "after": {"eV_against_the_top_on_the_structures_mesh": -1.04, "parting_Rh1–C14_Å": 4.11, "bonded": "Rh to 4 Rh; C to 2 Rh; H to 1 Rh; C to 1 Rh (×5)"}}, "at_the_top": {"bonds_to_the_slab_Å": {"Rh1–Rh(s)": [2.54, 2.57, 2.6, 2.7], "C9–Rh(s)": [2.13], "C12–Rh(s)": [2.19], "C14–Rh(s)": [2.41, 2.51], "C16–Rh(s)": [2.09], "C18–Rh(s)": [2.32], "C20–Rh(s)": [2.17]}, "own_bonds_Å": {"Rh1–C2": 2.18, "Rh1–C5": 2.11, "C2–C5": 1.42, "Rh1–C7": 2.21, "C5–C7": 1.43, "C7–C9": 1.47, "C12–C14": 1.49, "C14–C16": 1.46, "C16–C18": 1.45, "C12–C20": 1.45, "C18–C20": 1.48}, "bader_charge_e": -0.24, "bader_charges_e": {"Rh1": 0.16, "C2": -0.1, "C5": -0.08, "C7": -0.07, "C9": -0.12, "C12": -0.1, "C14": -0.12, "C16": -0.09, "C18": -0.12, "C20": -0.1}, "work_function_eV": {"clean": 5.37, "with_it": 4.49}, "d_band_centre_of_the_bonded_atoms_when_clean_eV": -1.69, "largest_move_of_a_slab_atom_Å": 0.18, "wavenumbers_cm-1": "73i 60 82 109 117 135 139 152 167 256 258 276 324 346 395 406 494 530 542 552 650 653 703 715 739 754 774 847 856 863 881 902 905 915 923 969 976 997 1005 1016 1072 1153 1199 1199 1233 1264 1314 1320 1321 1378 1409 1460 2747 2925 2973 2981 3013 3026 3041 3058 3071 3076 3107", "structure_Å": "Rh1 0.00 0.00 1.80; C2 0.46 1.63 3.17; H3 0.25 2.55 2.63; H4 1.44 1.60 3.66; C5 -0.57 0.79 3.67; H6 -0.37 0.12 4.51; C7 -1.79 0.64 2.93; H8 -2.44 -0.19 3.23; C9 -2.40 1.65 2.07; H10 -3.51 1.59 2.08; H11 -2.10 2.69 2.30; C12 0.51 -3.43 2.07; H13 1.31 -2.87 2.57; C14 -0.89 -2.91 2.06; H15 -1.14 -2.03 2.67; C16 -1.76 -4.08 2.10; H17 -2.78 -4.07 2.48; C18 -0.95 -5.28 1.98; H19 -1.29 -6.26 2.32; C20 0.47 -4.87 2.04; H21 1.23 -5.51 2.51; Rh(s) -1.47 -1.56 0.16; Rh(s) -1.55 1.28 0.15; Rh(s) 1.23 -1.42 0.05; Rh(s) 1.26 1.29 0.01; Rh(s) 1.20 -4.15 0.13; Rh(s) -1.58 -4.20 0.02"}}, "notes": ["Whatever has over nine atoms other than H is in a wider cell than the rest. Each energy is taken against its own cell's clean slab."], "doubts": ["Some of these results are doubtful; see the notes after them."], "notes_on_the_results": {"doubts": ["Rh(CH2CHCHCH2)(Cp)* has a ring that lies on the slab, and holds its Rh by only one carbon, so it's well on the way to splitting.", "On PET-MAD the molecule broke as it landed in 17 of 112 tries, so it probably also has a faster way to split than this one."]}, "run_times": ["a search for a fragment's poses with the learned potential PET-MAD (146 atoms): 1,762 s on 16 vCPUs (AMD EPYC).", "a search for a step's saddles with the learned potential PET-MAD (146 atoms): 3,738 s on 16 vCPUs (AMD EPYC).", "rev-vdW-DF2 search for a saddle and its ends in our DFT code, with the learned potential PET-MAD choosing the steps, 2 runs (146 atoms): 1,389 to 3,156 s each on 16 vCPUs (AMD EPYC, Intel Xeon).", "rev-vdW-DF2 relaxation of a slab in our DFT code (125 atoms): 209 s on 16 vCPUs (Intel Xeon).", "a run of our DFT code that needed more memory, 2 runs (125 to 146 atoms): 292 to 912 s each on 16 vCPUs (AMD EPYC, Intel Xeon).", "rev-vdW-DF2 single point on a slab in our DFT code, with a search for lower electronic states, 2 runs (125 to 146 atoms): 481 to 1,073 s each on 32 vCPUs (AMD EPYC, Intel Xeon).", "r²SCAN+rVV10 single point on a slab in our DFT code, with a search for lower electronic states, 2 runs (125 to 146 atoms): 561 to 625 s each on 16 vCPUs (AMD EPYC, Intel Xeon).", "optB88-vdW single point on a slab in our DFT code, with a search for lower electronic states, 2 runs (125 to 146 atoms): 151 to 738 s each on 16 vCPUs (AMD EPYC, Intel Xeon).", "RPBE single point on a slab in our DFT code, with a search for lower electronic states, 2 runs (125 to 146 atoms): 132 to 285 s each on 16 vCPUs (AMD EPYC, Intel Xeon).", "rev-vdW-DF2 single point on a slab in our DFT code, with a search for lower electronic states (125 atoms): 210 s on 16 vCPUs (Intel Xeon).", "searches for saddles and their ends with a learned potential, and not DFT (146 atoms): 31 s on one shared H100.", "rev-vdW-DF2 force constants of an adsorbate by finite differences in our DFT code, 4 runs (146 atoms): 1,211 to 1,590 s each on 16 vCPUs (AMD EPYC)."]}